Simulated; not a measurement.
{"formula": "KNO3", "space_group": "Pnma", "property": "electric field gradients and quadrupole couplings", "method": {"name": "r²SCAN", "program": "dft", "known_error": "In our tests on 74 crystals, 83 quadrupole couplings of various elements lay typically 10% from the measured ones, and within 25% four times in five, though small ones can be far off."}, "notes": ["The gradients are for atoms at rest. Vzz is the tensor's principal value of largest size. A coupling is the size of eQVzz/h, for the isotope's tabulated quadrupole moment Q (Stone, IAEA, INDC(NDS)-0833, 2021). A site's number counts its element's sites in the structure's order.", "The remaining notes are on the crystal's structure and ground state.", "The gap in r²SCAN is typically 20 to 30% too narrow, by our tests."], "caution": "Some of these results are doubtful; see the notes after them.", "values": {"sites": {"K": {"Vzz_1e21_V_per_m2": 1.17, "asymmetry": 0.06, "isotope": "39K", "quadrupole_coupling_size_MHz": 1.71, "highest_NQR_line_MHz": 0.854}, "N": {"Vzz_1e21_V_per_m2": -0.23, "asymmetry": 0.6, "Vzz_axis": "at 78° to its shortest bond (to O)", "isotope": "14N", "quadrupole_coupling_size_MHz": 0.114, "highest_NQR_line_MHz": 0.103}, "O1": {"Vzz_1e21_V_per_m2": 21.6, "asymmetry": 0.86, "isotope": "17O", "quadrupole_coupling_size_MHz": 13.4, "highest_NQR_line_MHz": 3.62}, "O2": {"Vzz_1e21_V_per_m2": 21.7, "asymmetry": 0.84, "isotope": "17O", "quadrupole_coupling_size_MHz": 13.4, "highest_NQR_line_MHz": 3.64}}}, "structure": {"cell": {"a": 7.114, "b": 5.753, "c": 7.058}, "sites": [["K", "4c", 0.1419, 0.25, 0.0962], ["N", "4c", 0.135, 0.25, 0.6387], ["O", "4c", 0.2469, 0.25, 0.5021], ["O", "8d", 0.0798, 0.0615, 0.7085]], "relaxed_in": "r²SCAN", "starting_structure": "a calculated one from the Materials Project"}, "ground_state": {"method": "r²SCAN", "program": "dft", "energy_above_hull_meV_per_atom": 15, "magnetic_order": "none"}, "notes_on_the_results": {"notes": ["By Löwdin's projections, N's p orbital along the axis of Vzz holds 1.15 electrons, and the two across it 0.99 each on average. These counts move charge from anions to cations, so they compare only between sites with like neighbours, and to about 0.03 electron. In our tests an imbalance of under 0.2 electron followed the gradient poorly.", "Where the asymmetry is near 1, Vzz's sign and axis say little.", "The remaining notes are on the crystal's structure and ground state.", "The crystal's relaxation moved far from the starting structure.", "The crystal lies 15 meV per atom above another structure of this formula, a measured one (COD 9012754) in space group Pnma too but with its atoms arranged differently."]}, "run_times": {"this_property": ["r²SCAN single point with electric field gradients (20 atoms, 128 k-points): 18 s on 4 vCPUs (AMD EPYC).", "r²SCAN single point (20 atoms, 128 k-points): 26 s on 4 vCPUs (AMD EPYC).", "Together these used 2.9 vCPU-minutes."]}}